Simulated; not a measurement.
{"formula": "Fe2ZnGa", "space_group": "P4/mmm", "property": "optical response and colour of a metal", "method": {"name": "r²SCAN", "program": "dft", "known_error": "In our tests on 21 metals, its reflectance near 633 nm missed the measured one by 4 percentage points in the median, but by 19 to 28 in copper, TiN and AuAl₂, and in an earlier test by 38 in VN."}, "notes": ["The spectrum is that of independent particles, without local fields or spin–orbit coupling. The free electrons' damping isn't calculated, but taken as 0.1 eV. The transitions between bands are smeared by 0.1 eV, and their lifetimes, which would smooth peaks and dips, are left out.", "A reflectance is a flat surface's at normal incidence, and the colour is that of its mirror reflection in daylight. They and ε are means over polarisations. The film is free-standing and has that mean ε, and the sunlight is AM1.5G. The sphere is far smaller than the wavelength, and a value for a range is a mean over photon energy. The dip is the lowest clear local minimum from 390 to 750 nm, and its place is only rough.", "These are the figures of the magnetic order that is given, and can change much with that order. The plasma energy and colour can be far off if the moments are false.", "The lowest plasmon is taken as the first energy at which ε₁ rises through zero with an ε₂ under 2, or under 5 if that zero is sharp. The strongest peak of energy loss can lie far higher. Over 8 eV ε₁ often grazes zero, so the plasmon can be many eV wide, and another zero could have counted. Its energy hasn't been tested against measurement.", "The remaining notes are on the crystal's structure and ground state.", "r²SCAN puts the magnetic metals Cr, Fe and Co too low in energy beside many of their compounds, so one that has been made can seem unstable, most of all where that element is among its competing phases.", "r²SCAN can give a metal moments that are too large, or that the real one lacks, and can choose the wrong order."], "values": {"unscreened_plasma_energy_of_free_electrons_eV": 4.24, "least_unscreened_plasma_energy_over_polarisations_eV": 4.09, "polarisation_of_plasmon_and_onset": "none, as they are those of the mean ε", "lowest_plasmon_eV": 16.38, "interband_onset_eV": null, "reflectance_percent": {"450 nm": 48, "550 nm": 48, "633 nm": 50, "650 nm": 50}, "permittivity_at_633_nm": {"ε1": 5.3, "ε2": 19}, "dip_in_reflectance": {"wavelength_nm": 560, "reflectance_percent": 48}, "interband_ε2": {"0.5 eV": 31, "0.75 eV": 22, "1 eV": 29, "1.25 eV": 27, "1.5 eV": 18, "2 eV": 19, "3 eV": 19, "5 eV": 11}, "colour_CIELAB": {"L*": 75, "a*": 1, "b*": 0, "C*": 1}, "sunlight_absorbed_by_an_opaque_piece_percent": 46, "daylight_through_a_10_nm_film_percent": 24, "width_of_hyperbolic_range_eV": 0.0, "absorption_of_a_small_sphere_in_water_um2_per_um3": {"400 to 700 nm": 12, "700 to 1350 nm": 5.9}, "mean_interband_ε2_from_800_to_2500_nm": 25}, "structure": {"cell": {"a": 3.666, "c": 3.802}, "sites": [["Fe", "2e", 0, 0.5, 0.5], ["Zn", "1a", 0, 0, 0], ["Ga", "1c", 0.5, 0.5, 0]], "relaxed_in": "r²SCAN", "starting_structure": "a guess, made by putting other elements into a known structure and scaling its cell"}, "ground_state": {"method": "r²SCAN", "program": "dft", "energy_above_hull_meV_per_atom": 22, "magnetic_order": "antiferromagnetic"}, "notes_on_the_results": {"notes": ["The free electrons' plasma energy is 4.24 eV (4.1 across c and 4.5 along c). The mean ε₁ first rises through zero at 0.84 eV, but with an ε₂ of 27 that is too damped to count as a plasmon. The lowest zero that is sharp, or has little loss, is the plasmon at 16.38 eV.", "Up to 8 eV, the mean ε₂ of the transitions between bands has a local peak of 32 at 1.1 eV. It is already over 1 at 0.3 eV, the lowest energy that is looked at, so no onset is given. A clear window, in which it stays under 1 just above the plasmon, is looked for only where the plasmon lies under 5 eV.", "The absorption of a small sphere of it in water has no strong, clear peak between 0.5 and 5 eV, but rises to 50 μm² per μm³ by 5 eV. The sphere's plasmon needs ε₁ near −3.5 and a small ε₂.", "From 3.07 eV to 3.68 eV, ε₁ is negative for one polarisation and positive for another, and that is the widest of several such stretches. But to count as hyperbolic it has to be larger in size than ε₂ in both, and no such range is 0.05 eV wide. Within that stretch it comes nearest at 3.26 eV, where ε is 2.5 + 17i across c and −3.3 + 21i along c."]}, "run_times": {"this_property": ["r²SCAN single point with independent-particle optics (8 atoms, 968 k-points, 484-point k-mesh for the optics, 111 bands, k·p interpolation between the k-points, spin-polarised): 2.5 min on 4 vCPUs (AMD EPYC)."]}}